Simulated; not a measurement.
{"formula": "InTa3O9", "space_group": "P2_1/m", "property": "orbital make-up of the electronic states", "method": {"name": "r²SCAN, with Löwdin's projections of the states", "program": "our DFT code", "known_error": "In our tests on 61 crystals, our DFT code and VASP agreed within 0.05 eV on a centre and 1 point on a share nine times in ten, but another choice of orbitals often changes a share by 10 to 60% of itself, and typically moves a centre by 0.1 eV, or by 0.3 for an early metal's d and 0.7 for a metal's p."}, "notes": ["Our DFT code projects the states on free atoms' orbitals, made orthogonal by Löwdin's method, and our own script averages over energy, so counts and shares are approximate.", "A shell's centre is the mean energy of the middle 80% of its filled states, over all its element's atoms, and its marks are the means around their 10% and 90% points. Its count includes its share of the bonds, so a formally empty shell has one too.", "What a shell has below the lowest energy that is counted, as in the 2s bands of N, O and F, is left out, so its count can be short.", "Energies are from the valence-band top, and states are counted down to −12 eV, or −17 for In 5s. A shell may have gaps between its marks, so its centre is a mean and needn't be a level. Weight in a distant band can pull a mark far out, and the centre too.", "The shares of the highest filled and the lowest empty state are means over any states that are degenerate with them. Those within 0.3 eV can differ, since a flatter band nearby can outweigh that state.", "The rest of the states lies in shells that aren't named, such as most elements' outer s, or in no orbital, as between the atoms. Most metals' empty p shells aren't projected on, so their neighbours' counts and shares take in part of that weight.", "These states are calculated without spin–orbit coupling, which would split In 5p and Ta 5d.", "The remaining notes are on the crystal's structure and ground state.", "In a wide-gap oxide of Ti, V, Nb, Ta, Mo or W, the gap in r²SCAN is typically 0 to 15% below the measured edge of absorption, by our tests."], "caution": "The crystal's structure or ground state is in some doubt; see the notes after the results.", "values": {"filled_shells": {"In 5s": {"electrons_per_atom": 0.5, "centre_eV": -4.92, "lower_mark_eV": -6.0, "upper_mark_eV": -2.0}, "In 5p": {"electrons_per_atom": 0.7, "centre_eV": -3.46, "lower_mark_eV": -5.0, "upper_mark_eV": -1.3}, "Ta 5d": {"electrons_per_atom": 2.3, "centre_eV": -3.58, "lower_mark_eV": -5.2, "upper_mark_eV": -1.3}, "O 2p": {"electrons_per_atom": 4.9, "centre_eV": -2.25, "lower_mark_eV": -4.8, "upper_mark_eV": -0.4}}, "shares_within_0.3_eV_of_the_valence_band_top_percent": {"O 2p": 96, "Ta 5d": 3, "the rest": 1}, "shares_within_0.3_eV_of_the_conduction_band_bottom_percent": {"Ta 5d": 54, "In 5s": 30, "O 2p": 12, "the rest": 4}, "shares_of_the_highest_filled_state_percent": {"O 2p": 98, "the rest": 1}, "shares_of_the_lowest_empty_state_percent": {"Ta 5d": 55, "In 5s": 31, "O 2p": 11, "the rest": 3}}, "structure": {"cell": {"a": 5.126, "b": 7.393, "c": 8.279, "beta": 91.99}, "sites": [["In", "2e", 0.0268, 0.25, 0.4411], ["Ta", "2a", 0, 0, 0], ["Ta", "4f", 0.474, 0.0078, 0.6964], ["O", "2e", 0.1083, 0.25, 0.9766], ["O", "2e", 0.3244, 0.25, 0.6502], ["O", "2e", 0.3955, 0.25, 0.3177], ["O", "4f", 0.15, 0.5691, 0.7854], ["O", "4f", 0.2552, 0.5527, 0.4718], ["O", "4f", 0.3287, 0.5601, 0.1204]], "relaxed_in": "r²SCAN", "starting_structure": "a calculated one from the Materials Project"}, "ground_state": {"method": "r²SCAN", "program": "our DFT code", "energy_above_hull_meV_per_atom": 55, "magnetic_order": "none"}, "notes_on_the_results": {"notes": ["The remaining notes are on the crystal's structure and ground state.", "Learned potentials relaxed some other structures of this formula and put them higher, and DFT didn't calculate them, so one may still be lower."]}, "run_times": {"this_property": ["Our DFT code, r²SCAN single point with density of states (26 atoms, 60 k-points, 616-point k-mesh for the density of states): 37 s on 16 vCPUs (AMD EPYC)."]}}